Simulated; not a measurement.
{"material": "amorphous Si₅₉C₃₀H₁₁ at 2.149 g/cm³", "family": "covalent amorphous films", "design": {"base": "Si", "second": "H", "second_percent": 11, "third": "C", "third_percent": 30, "fourth": null, "fourth_percent": 0, "packing": 89}, "nominal_atomic_percent": {"C": 30.0, "H": 11.0, "Si": 59.0}, "method": "One cell of this glass, which learned potentials quenched from the melt and DFT then relaxed. One cell's values scatter about the glass's. Springs hindered gas molecules from forming while it was hot, and where there is Si they also hinder any O from bonding to C or H. The density is an input. So fast a quench leaves far more dangling bonds than a real film has, and the composition may really crystallise or unmix. VASP then calculated the cells in r²SCAN+rVV10 at one k-point, without spin. A cell counts as relaxed if no force is over 0.15 eV/Å. A learned potential proposes how the ions follow a strain or a field, and directions in which it slides are pinned. That can leave one cell's modulus a fifth too high. The moduli are Voigt's averages, an upper bound. Neighbours are counted within 0.4 Å of the sum of their covalent radii but not across four-membered rings, and their means are over the atoms other than hydrogen. The mean bond length averages each kind of bond's median, and leaves out bonds to hydrogen. The formation energy is from the elements' crystals and molecules, whose runs had their own cutoff and k-meshes, with no correction. The electrons' responses are plain r²SCAN's. The spectrum is of independent electrons on a finer mesh, with the empty bands raised by HSE06's shift. The index is at 633 nm, from ε∞ in a finite field, with that spectrum's dispersion. A defect's absorption can pull a cell's index below √ε∞.", "check_against_measurements": {"summary": "Against measurements on deposited films, at their measured densities, this method's mean error, and its root-mean-square error in a change, were: Young's modulus 15% high and 31% (9 cases, and 4 with no value); index 31% high and 76% (10 cases, and 7 with no value); dielectric constant κ 4% low and 23% (13 cases, and 1 with no value). Over amorphous materials of all sorts, they were 1% high and 2% for 50 bond lengths, and 1% high and 13% for 53 coordination numbers. The index did no better than predicting no change. No formation energy or thermal conductivity was compared.", "properties": {"Young's modulus": {"bar": "missed, with an error in a change of 31%, against a bar of 22% and 143% for predicting no change", "least_change_taken_as_resolved": "37%"}, "dielectric constant κ": {"bar": "missed, with an error in a change of 23%, against a bar of 15% and 40% for predicting no change", "least_change_taken_as_resolved": "27%"}, "mean bond length": {"bar": "missed, with an error in a change of 2.7% among films, against a bar of 2% and 22% for predicting no change", "least_change_taken_as_resolved": "4%"}, "mean coordination number": {"bar": "missed, with an error in a change of 13% (15% among films), against a bar of 10% and 69% for predicting no change", "least_change_taken_as_resolved": "17%"}}, "failed": {"refractive index": "an error in a change of 76%, against a bar of 3.5% and 18% for predicting no change"}}, "atoms_in_the_cell": {"C": 33, "H": 12, "Si": 65}, "density_g_per_cm3": 2.149, "youngs_modulus_gpa": 121.801, "mean_coordination": 3.918, "mean_bond_length_angstrom": 2.061, "formation_energy_ev_per_atom": 0.191, "pressure_gpa": -4.296, "bulk_modulus_gpa": 58.313, "shear_modulus_gpa": 52.871, "failures": [], "structure_from_the_learned_potential": {"cubic_cell_side_angstrom": 11.996, "positions_angstrom": {"C": [[1.438, 2.965, 10.222], [4.621, 6.223, 4.049], [0.644, 5.806, 11.093], [1.252, 3.51, 1.27], [2.272, 6.46, 1.702], [4.293, 7.862, 8.01], [3.031, 7.58, 10.832], [0.32, 7.611, 9.049], [3.79, 1.837, 0.052], [2.451, 2.905, 7.352], [8.082, 6.404, 11.513], [4.681, 3.011, 9.462], [3.068, 3.381, 4.506], [3.662, 9.136, 1.298], [5.262, 6.594, 0.955], [2.779, 5.385, 8.893], [11.945, 4.7, 8.186], [11.362, 7.141, 6.04], [2.251, 5.889, 6.15], [9.411, 6.159, 8.531], [2.189, 1.14, 2.588], [6.262, 3.843, 11.949], [5.069, 0.904, 2.891], [5.737, 8.8, 10.929], [10.242, 4.015, 10.748], [7.818, 3.983, 9.4], [7.41, 5.194, 2.54], [4.926, 4.83, 6.894], [0.659, 8.795, 0.221], [5.556, 5.957, 9.9], [7.092, 7.306, 6.793], [3.382, 4.73, 11.643], [4.165, 3.875, 2.232]], "H": [[0.377, 1.259, 8.248], [0.485, 11.178, 10.652], [9.385, 10.499, 11.535], [6.483, 9.469, 8.282], [5.079, 2.015, 6.84], [7.891, 0.932, 2.886], [8.558, 10.718, 4.632], [1.135, 11.448, 4.581], [5.919, 3.1, 4.442], [10.546, 9.833, 5.792], [2.543, 0.726, 9.063], [1.684, 10.068, 8.424]], "Si": [[8.525, 4.566, 7.743], [5.535, 9.831, 5.241], [4.335, 6.264, 11.314], [1.968, 2.361, 5.626], [0.839, 6.847, 2.897], [2.377, 8.012, 0.556], [4.39, 3.094, 7.593], [4.963, 10.675, 10.514], [1.777, 6.619, 9.842], [1.732, 5.136, 0.483], [9.564, 7.394, 0.28], [3.733, 0.697, 1.567], [7.162, 10.077, 1.85], [4.321, 11.468, 4.038], [7.576, 9.697, 4.156], [4.057, 5.831, 2.293], [9.075, 4.505, 2.386], [11.764, 8.973, 5.823], [0.81, 0.663, 1.321], [11.985, 4.3, 10.108], [10.671, 3.665, 7.205], [5.414, 8.52, 0.802], [6.843, 7.364, 10.33], [9.291, 9.677, 0.787], [2.239, 0.426, 4.365], [4.465, 6.024, 8.355], [4.124, 8.014, 4.617], [4.755, 2.738, 3.6], [1.863, 2.198, 11.884], [7.859, 7.542, 5.052], [11.58, 2.621, 1.637], [1.646, 1.863, 8.718], [2.449, 3.106, 2.677], [6.838, 5.484, 0.828], [8.089, 7.424, 8.343], [5.813, 8.645, 7.236], [8.963, 5.263, 10.211], [7.137, 2.139, 11.95], [11.211, 6.466, 7.937], [9.982, 6.618, 4.799], [6.121, 4.164, 10.082], [3.079, 3.951, 10.036], [8.965, 2.518, 9.997], [10.342, 2.809, 3.599], [11.713, 7.51, 11.036], [11.443, 2.164, 5.596], [3.188, 9.519, 3.079], [1.143, 10.639, 11.871], [3.725, 5.059, 5.315], [0.803, 9.128, 3.567], [6.749, 0.58, 1.985], [6.695, 5.378, 6.362], [1.756, 4.691, 7.548], [0.721, 6.102, 5.121], [2.874, 7.717, 6.677], [10.501, 6.48, 2.393], [1.056, 8.874, 7.781], [4.123, 8.669, 9.769], [6.579, 5.886, 4.012], [3.482, 10.728, 0.348], [9.725, 3.317, 0.395], [5.047, 1.448, 10.645], [4.497, 3.534, 0.499], [11.595, 9.602, 1.605], [11.06, 4.516, 5.009]]}}, "structure_relaxed_by_dft": {"cubic_cell_side_angstrom": 11.996, "positions_angstrom": {"C": [[1.439, 2.957, 10.234], [4.635, 6.234, 4.057], [0.629, 5.796, 11.105], [1.256, 3.509, 1.285], [2.295, 6.45, 1.719], [4.286, 7.85, 8.013], [3.009, 7.578, 10.848], [0.347, 7.617, 9.058], [3.814, 1.835, 0.062], [2.45, 2.898, 7.359], [8.062, 6.393, 11.472], [4.672, 2.997, 9.476], [3.07, 3.394, 4.497], [3.66, 9.147, 1.291], [5.263, 6.6, 0.946], [2.773, 5.374, 8.904], [11.944, 4.692, 8.172], [11.398, 7.152, 6.053], [2.258, 5.879, 6.158], [9.439, 6.177, 8.529], [2.2, 1.15, 2.587], [6.275, 3.844, 11.94], [5.091, 0.897, 2.902], [5.715, 8.819, 10.911], [10.216, 3.969, 10.714], [7.808, 3.995, 9.366], [7.399, 5.177, 2.525], [4.922, 4.819, 6.904], [0.593, 8.78, 0.312], [5.53, 5.948, 9.91], [7.068, 7.305, 6.764], [3.371, 4.723, 11.662], [4.194, 3.873, 2.233]], "H": [[0.374, 1.252, 8.246], [0.564, 11.116, 10.643], [9.389, 10.621, 11.558], [6.458, 9.476, 8.313], [5.074, 1.994, 6.847], [7.913, 0.881, 2.92], [8.503, 10.803, 4.607], [1.134, 11.475, 4.613], [5.923, 3.116, 4.473], [10.605, 9.851, 5.756], [2.559, 0.716, 9.069], [1.732, 10.069, 8.427]], "Si": [[8.524, 4.601, 7.727], [5.551, 9.826, 5.252], [4.313, 6.254, 11.324], [1.977, 2.38, 5.628], [0.915, 6.881, 2.946], [2.356, 8.015, 0.58], [4.393, 3.083, 7.604], [4.907, 10.689, 10.465], [1.773, 6.605, 9.858], [1.722, 5.131, 0.504], [9.514, 7.427, 0.157], [3.745, 0.692, 1.575], [7.143, 10.056, 1.821], [4.329, 11.473, 4.07], [7.585, 9.726, 4.133], [4.075, 5.83, 2.29], [9.062, 4.532, 2.353], [11.829, 8.996, 5.822], [0.817, 0.615, 1.303], [11.983, 4.287, 10.111], [10.657, 3.661, 7.184], [5.405, 8.524, 0.798], [6.814, 7.352, 10.303], [9.263, 9.707, 0.746], [2.238, 0.451, 4.366], [4.455, 6.01, 8.365], [4.124, 8.023, 4.617], [4.781, 2.74, 3.597], [1.879, 2.188, 11.906], [7.873, 7.586, 5.032], [11.587, 2.572, 1.613], [1.648, 1.849, 8.726], [2.468, 3.111, 2.672], [6.832, 5.483, 0.806], [8.103, 7.433, 8.326], [5.806, 8.652, 7.245], [8.949, 5.269, 10.188], [7.139, 2.121, 11.966], [11.238, 6.469, 7.94], [10.013, 6.663, 4.802], [6.118, 4.16, 10.077], [3.073, 3.951, 10.052], [8.97, 2.54, 9.886], [10.287, 2.803, 3.529], [11.707, 7.516, 11.034], [11.452, 2.192, 5.544], [3.228, 9.545, 3.078], [1.082, 10.627, 11.952], [3.734, 5.059, 5.321], [0.89, 9.192, 3.593], [6.775, 0.562, 2.001], [6.683, 5.381, 6.364], [1.759, 4.682, 7.551], [0.721, 6.075, 5.131], [2.867, 7.7, 6.678], [10.569, 6.766, 2.373], [1.082, 8.885, 7.792], [4.105, 8.66, 9.777], [6.609, 5.919, 4.007], [3.446, 10.739, 0.325], [9.732, 3.326, 0.398], [5.048, 1.42, 10.646], [4.513, 3.536, 0.499], [11.348, 9.049, 1.821], [11.017, 4.528, 4.965]]}}, "run_times": ["melt and quenches on learned NEPs in LAMMPS, and an anneal on PET-MAD-S 1.6, 6 runs (107 to 110 atoms): 3,830 to 4,039 s each on 4 vCPUs (AMD EPYC).", "r²SCAN+rVV10 relaxation in VASP, 5 runs (107 to 110 atoms): 572 to 1,400 s each on 16 vCPUs (AMD EPYC, Intel Xeon).", "r²SCAN response to a field in VASP, 2 runs (107 to 110 atoms): 3,122 to 3,650 s each on 16 vCPUs (AMD EPYC).", "r²SCAN+rVV10 force constants in VASP, 2 runs (107 to 110 atoms): 678 to 1,189 s each on 16 vCPUs (AMD EPYC).", "r²SCAN+rVV10 elastic constants in VASP, 5 runs (107 to 110 atoms): 1,013 to 2,114 s each on 16 vCPUs (AMD EPYC).", "HSE06 levels in VASP, 3 runs (107 to 110 atoms): 103 to 139 s each on 16 vCPUs (AMD EPYC).", "r²SCAN optical spectrum in VASP, 3 runs (107 to 110 atoms): 370 to 816 s each on 16 vCPUs (AMD EPYC, Intel Xeon).", "r²SCAN response to a field in VASP, with no result: 102 s on 16 vCPUs (AMD EPYC)."]}